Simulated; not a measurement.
{"formula": "SiC", "crystal": "3C-SiC", "space_group": "F-43m", "property": "how much a point defect lowers the lattice thermal conductivity", "of": {"defect": "Cr on Si's site", "site": "4a (0, 0, 0)", "charge": 0, "unpaired_electrons": 2, "guest's_distance_from_that_site_in_r²SCAN_Å": 0.0, "masses_amu": {"Cr": 52.0, "Si": 28.1}, "1e20_per_cm3_as_percent_of_the_atoms": 0.1}, "series": ["Defects on Si's site in 3C-SiC, at a charge of 0, as scatterers of heat", "Cr on Si's site in 3C-SiC, at each charge, as a scatterer of heat", "Cr on Si's site in different crystals, at a charge of 0, as a scatterer of heat"], "method": {"programs": "VASP 6.6.1 for the forces, phono3py 4.13 for three-phonon scattering and the Boltzmann equation, FourPhonon 1.3 for four-phonon scattering, and our own scripts for the sum over the three lowest branches, isotope scattering (by Tamura's formula), relaxations, force constants and T-matrix", "steps": ["The defect's spin and starting structure were taken from a separate search of ours in VASP, among several structures. By that search's energies in r²SCAN, set against HSE06's band edges, this is its stable charge for Fermi levels from 0.58 to 2.23 eV above the valence-band top, in a gap of 2.23 eV.", "It was relaxed in r²SCAN in supercells of 64 and 216 sites, and from r²SCAN's structure in HSE06 and in PBEsol in 64, each at that method's own lattice constants, with its spin held. Since one k-point can distort a defect in the small supercell, r²SCAN relaxed it there with 4 symmetric ones, and the force that one alone then leaves was taken out of the other two methods' relaxations. Its distances and stretching constants are given for the large supercell in r²SCAN, and for the small one in the other two. ", "In each of those, force constants were calculated for the guest and its first neighbours, and for any far-moved or spin-bearing atoms and their neighbours, by moves of ±0.02 Å, with symmetry used for equivalent atoms. In r²SCAN's small supercell that was done for the nearest 17 atoms, out to about the second neighbours, and every method takes the outer ones' part from there. HSE06 and PBEsol take the change from the small supercell to the large one from r²SCAN. Further out, to about 8 Å, the change in the force constants comes from the defect's strain and the pure crystal's third-order constants.", "Each phonon's rate of scattering is the T-matrix's, which holds to all orders for one defect in an endless crystal (after Mingo and others, 2010). It's averaged over the defect's orientations, multiplied by the concentration, and added to the phonon's other rates. A rate that is given for a frequency is a weighted mean over the phonons within about 12% of it, each scaled to it as the fourth power (or within about 20% and as the square, for the pure crystal's). So near a sharp resonance it can be far from the rate at that very frequency. Mass and bonds interfere, so their separate parts don't add up to the whole. A resonance here is a frequency at which one scattering channel's phase shift rises through an odd multiple of π/2, where that channel scatters as strongly as it can. It may be sharp or very broad, and is counted only if the shift goes on by at least 0.1π before it falls back. The shifts are found with the crystal's spectrum smoothed over about 0.2% of its highest frequency, so a resonance that needs a sharper feature of that spectrum, such as a flat band's edge, isn't counted. In 200 tests on coarser grids of frequencies and wavevectors, 96% gave the same result within 3%. In the others the lowest resonance moved by up to 60%, or was found on only one grid.", "The pure crystal was relaxed in each method, at 0 K and with no thermal expansion. HSE06's was relaxed in r²SCAN with the hybrid's change in the forces and stress added, as found in a supercell of 64 atoms.", "Its harmonic force constants come from moving each atom by ±0.02 Å, in r²SCAN in a supercell of 216 atoms. HSE06's and PBEsol's are those, plus the method's own difference from r²SCAN in 64 atoms. Each supercell has one k-point, away from Γ, and a cutoff of 420 eV. The dipoles' long-range part has VASP's Born charges in PBEsol, and the electronic permittivity in r²SCAN from our DFT code. It's multiplied by 1.02 in HSE06 and 0.92 in PBEsol, as fitted to their distant force constants.", "Its third- and fourth-order constants were fitted to the forces in small, randomly shaken supercells, in r²SCAN and in PBEsol. HSE06 has no fit of its own. It takes r²SCAN's, with the third order multiplied by 1.02, the ratio of the two methods' cubic forces in one shaken supercell.", "The conductivity is the lattice's alone, with three-phonon, four-phonon and natural isotope scattering, and is a mean over directions unless one is named. Relaxation times were summed over a mesh of 29,791 wavevectors, except in the three lowest branches, which our own script summed over 6,000 distinct ones that crowd towards Γ. There the three- and four-phonon rates are interpolated, with the three-phonon ones near Γ calculated on meshes two and four times as fine. For longer waves than were calculated, both are taken to fall as the square of the frequency. What the full solution of the Boltzmann equation adds to the relaxation times' result was taken from a mesh of 9,261 wavevectors, and the tunnelling between branches was added."], "known_error": "This method missed our pass mark against measurements at 300 K. For 11 impurities that give few free carriers, r²SCAN's added thermal resistivity is typically off by a factor of 1.6, either way, where the mark was 1.5. The worst three are off by 2.5 to 3, and the conductivity itself typically by 22%. Of 21 pairs of their samples that differ clearly, 15 are in the right order. A twelfth impurity gave no result. The change in the force constants is cut off beyond the nearest atoms, in every method alike. Against r²SCAN's own forces for a frozen sound wave, on ten dopants, that put the bonds' part of the scattering off by about 10% in the middle of the acoustic band, and by a typical factor of 1.5 (2.7 at worst) at the lowest frequencies tested, either way. Against published calculations of 12 defects, r²SCAN's added resistivity is within 40% for nine. For three shallow dopants it's about two to four times smaller than theirs, which we haven't explained."}, "results": {"r²SCAN": {"mean_conductivity_at_300_K_W_per_m_K": {"pure": 477, "1e17 per cm³": 476, "1e18 per cm³": 467, "1e19 per cm³": 411, "1e20 per cm³": 262, "1e21 per cm³": 120}, "defects_per_cm3_that_lower_it_by": {"a tenth": 6.4e+18, "half": 1.4e+20}, "with_1e20_defects_per_cm3": {"fall_at_300_K_percent": 45, "added_thermal_resistivity_at_300_K_m_K_per_kW": 1.7, "conductivity_at_300_K_with_part_of_the_scattering_W_per_m_K": {"the change of mass alone": 316, "the change of the bonds alone": 350}, "other_conductivities_W_per_m_K": {"at 200 K": {"pure": 921, "with_defects": 420}, "at 400 K": {"pure": 317, "with_defects": 195}, "at 600 K": {"pure": 190, "with_defects": 133}, "with boundaries that limit free paths to 20 nm, at 300 K": {"pure": 37.9, "with_defects": 31.0}, "with boundaries that limit free paths to 100 nm, at 300 K": {"pure": 115, "with_defects": 71.0}, "with boundaries that limit free paths to 1000 nm, at 300 K": {"pure": 282, "with_defects": 135}}, "below_which_half_of_the_heat_is_carried_by_relaxation_times_at_300_K": {"frequency_THz": {"pure": 5.7}, "free_path_nm": {"pure": 470}}, "mean_scattering_rates_of_phonons_at_300_K_per_ns": {"2 THz": {"by_the_defects": 0.11, "by_their_mass_alone": 0.051, "by_their_bonds_alone": 0.056, "in_the_pure_crystal": 1.9}, "3 THz": {"by_the_defects": 0.69, "by_their_mass_alone": 0.3, "by_their_bonds_alone": 0.29, "in_the_pure_crystal": 9.2}, "4 THz": {"by_the_defects": 3.1, "by_their_mass_alone": 1.2, "by_their_bonds_alone": 0.98, "in_the_pure_crystal": 8.1}, "6 THz": {"by_the_defects": 86, "by_their_mass_alone": 14, "by_their_bonds_alone": 6.2, "in_the_pure_crystal": 25}, "8 THz": {"by_the_defects": 120, "by_their_mass_alone": 79, "by_their_bonds_alone": 49, "in_the_pure_crystal": 28}, "12 THz": {"by_the_defects": 58, "by_their_mass_alone": 37, "by_their_bonds_alone": 33, "in_the_pure_crystal": 100}}}, "lowest_resonance": {"frequency_THz": 7.1}, "the_guest's_neighbours": [{"to": "4 C", "distance_Å": 1.95, "stretching_constant_eV_per_Å2": 10.2}], "Si's_neighbours_in_the_pure_crystal": [{"to": "4 C", "distance_Å": 1.89, "stretching_constant_eV_per_Å2": 10.0}], "principal_stiffnesses_against_moving_that_atom_alone_eV_per_Å2": {"Cr": [21.8, 21.8, 21.8], "Si in the pure crystal": [26.3, 26.3, 26.3]}}, "HSE06": {"mean_conductivity_at_300_K_W_per_m_K": {"pure": 517, "1e17 per cm³": 516, "1e18 per cm³": 506, "1e19 per cm³": 442, "1e20 per cm³": 275, "1e21 per cm³": 123}, "defects_per_cm3_that_lower_it_by": {"a tenth": 6e+18, "half": 1.2e+20}, "with_1e20_defects_per_cm3": {"fall_at_300_K_percent": 47, "added_thermal_resistivity_at_300_K_m_K_per_kW": 1.7, "conductivity_at_300_K_with_part_of_the_scattering_W_per_m_K": {"the change of mass alone": 336, "the change of the bonds alone": 373}, "other_conductivities_W_per_m_K": {"at 200 K": {"pure": 986, "with_defects": 434}, "at 400 K": {"pure": 344, "with_defects": 207}, "at 600 K": {"pure": 207, "with_defects": 141}, "with boundaries that limit free paths to 20 nm, at 300 K": {"pure": 39.1, "with_defects": 32.0}, "with boundaries that limit free paths to 100 nm, at 300 K": {"pure": 121, "with_defects": 74.3}, "with boundaries that limit free paths to 1000 nm, at 300 K": {"pure": 305, "with_defects": 143}}, "below_which_half_of_the_heat_is_carried_by_relaxation_times_at_300_K": {"frequency_THz": {"pure": 5.8}, "free_path_nm": {"pure": 510}}, "mean_scattering_rates_of_phonons_at_300_K_per_ns": {"2 THz": {"by_the_defects": 0.12, "by_their_mass_alone": 0.051, "by_their_bonds_alone": 0.06, "in_the_pure_crystal": 1.9}, "3 THz": {"by_the_defects": 0.72, "by_their_mass_alone": 0.3, "by_their_bonds_alone": 0.31, "in_the_pure_crystal": 8.5}, "4 THz": {"by_the_defects": 3.2, "by_their_mass_alone": 1.2, "by_their_bonds_alone": 1.0, "in_the_pure_crystal": 7.4}, "6 THz": {"by_the_defects": 91, "by_their_mass_alone": 14, "by_their_bonds_alone": 6.5, "in_the_pure_crystal": 22}, "8 THz": {"by_the_defects": 120, "by_their_mass_alone": 77, "by_their_bonds_alone": 53, "in_the_pure_crystal": 28}, "12 THz": {"by_the_defects": 56, "by_their_mass_alone": 37, "by_their_bonds_alone": 31, "in_the_pure_crystal": 91}}}, "lowest_resonance": {"frequency_THz": 7.0}, "the_guest's_neighbours": [{"to": "4 C", "distance_Å": 1.94, "stretching_constant_eV_per_Å2": 10.6}], "Si's_neighbours_in_the_pure_crystal": [{"to": "4 C", "distance_Å": 1.88, "stretching_constant_eV_per_Å2": 10.5}], "principal_stiffnesses_against_moving_that_atom_alone_eV_per_Å2": {"Cr": [22.4, 22.4, 22.4], "Si in the pure crystal": [27.0, 27.0, 27.0]}}, "PBEsol": {"mean_conductivity_at_300_K_W_per_m_K": {"pure": 463, "1e17 per cm³": 462, "1e18 per cm³": 453, "1e19 per cm³": 396, "1e20 per cm³": 244, "1e21 per cm³": 108}, "defects_per_cm3_that_lower_it_by": {"a tenth": 6.2e+18, "half": 1.2e+20}, "with_1e20_defects_per_cm3": {"fall_at_300_K_percent": 47, "added_thermal_resistivity_at_300_K_m_K_per_kW": 1.9, "conductivity_at_300_K_with_part_of_the_scattering_W_per_m_K": {"the change of mass alone": 306, "the change of the bonds alone": 325}, "other_conductivities_W_per_m_K": {"at 200 K": {"pure": 892, "with_defects": 388}, "at 400 K": {"pure": 306, "with_defects": 183}, "at 600 K": {"pure": 182, "with_defects": 125}, "with boundaries that limit free paths to 20 nm, at 300 K": {"pure": 37.5, "with_defects": 30.3}, "with boundaries that limit free paths to 100 nm, at 300 K": {"pure": 113, "with_defects": 69.0}, "with boundaries that limit free paths to 1000 nm, at 300 K": {"pure": 279, "with_defects": 131}}, "below_which_half_of_the_heat_is_carried_by_relaxation_times_at_300_K": {"frequency_THz": {"pure": 5.5}, "free_path_nm": {"pure": 510}}, "mean_scattering_rates_of_phonons_at_300_K_per_ns": {"2 THz": {"by_the_defects": 0.14, "by_their_mass_alone": 0.06, "by_their_bonds_alone": 0.076, "in_the_pure_crystal": 2.6}, "3 THz": {"by_the_defects": 0.9, "by_their_mass_alone": 0.36, "by_their_bonds_alone": 0.41, "in_the_pure_crystal": 8.7}, "4 THz": {"by_the_defects": 4.3, "by_their_mass_alone": 1.5, "by_their_bonds_alone": 1.4, "in_the_pure_crystal": 7.2}, "6 THz": {"by_the_defects": 160, "by_their_mass_alone": 19, "by_their_bonds_alone": 9.5, "in_the_pure_crystal": 25}, "8 THz": {"by_the_defects": 100, "by_their_mass_alone": 71, "by_their_bonds_alone": 70, "in_the_pure_crystal": 32}, "12 THz": {"by_the_defects": 64, "by_their_mass_alone": 33, "by_their_bonds_alone": 39, "in_the_pure_crystal": 100}}}, "lowest_resonance": {"frequency_THz": 6.6}, "the_guest's_neighbours": [{"to": "4 C", "distance_Å": 1.93, "stretching_constant_eV_per_Å2": 10.0}], "Si's_neighbours_in_the_pure_crystal": [{"to": "4 C", "distance_Å": 1.89, "stretching_constant_eV_per_Å2": 10.1}], "principal_stiffnesses_against_moving_that_atom_alone_eV_per_Å2": {"Cr": [20.5, 20.5, 20.5], "Si in the pure crystal": [25.2, 25.2, 25.2]}}}, "agreement": "At 300 K, 1e20 of these defects per cm³ lower the mean conductivity by 45% in r²SCAN, 47% in HSE06 and 47% in PBEsol. So the methods agree closely on the added resistivity, whose largest value is 1.14 times the smallest. Beside that of the Si that it replaces, the guest's mean stiffness is 17% lower in r²SCAN, 17% lower in HSE06 and 19% lower in PBEsol. In every method the changes of mass and of the bonds scatter about equally. The lowest resonance is at 7.1 THz in r²SCAN, 7.0 THz in HSE06 and 6.6 THz in PBEsol.", "structure": {"host": {"cell_in_Å": {"r²SCAN": {"a": 4.354}, "HSE06": {"a": 4.344}, "PBEsol": {"a": 4.358}}, "sites_in_r²SCAN": [["Si", "4a", 0.0, 0.0, 0.0], ["C", "4c", 0.25, 0.25, 0.25]], "starting_structure": "a measured one from the Crystallography Open Database"}, "the_guest's_place_in_r²SCAN_as_fractions_of_the_cell": [0.0, 0.0, 0.0], "nearby_atoms_in_r²SCAN_in_Å_from_the_guest_with_x_along_a_and_y_in_the_plane_of_a_and_b": [["Cr", 0.0, 0.0, 0.0], ["C", 1.12, 1.12, 1.13], ["C", -1.13, -1.13, 1.13], ["C", -1.13, 1.12, -1.12], ["C", 1.12, -1.13, -1.12], ["Si", 2.18, 2.18, 0.0], ["Si", -2.19, -2.19, 0.0], ["Si", -2.19, -0.01, -2.18], ["Si", 0.0, 2.18, -2.18], ["Si", 2.18, -0.01, 2.19], ["Si", 0.0, -2.19, 2.19], ["Si", 2.18, -2.19, 0.01], ["Si", -0.01, -2.19, -2.18], ["Si", 2.18, 0.0, -2.18], ["Si", -2.19, 2.18, 0.01], ["Si", -2.19, 0.0, 2.19], ["Si", -0.01, 2.18, 2.19]]}, "notes": {"on all the methods": ["These values are for this defect alone, spread at random, with no clusters or precipitates. The higher concentrations may be far more than the crystal can dissolve.", "Scattering by the defect's spin, or by its hopping between equivalent distortions, is left out.", "Spin–orbit coupling is left out.", "In r²SCAN, the added resistivity at 1e20 per cm³ changes by 4.1% without the finest mesh of wavevectors, by relaxation times, and by 1.4% if the second neighbours' own force constants come from the strain alone.", "In the small supercell, one k-point leaves a force of up to 0.12 eV/Å in r²SCAN on the structure that was relaxed with several. So the defect feels its periodic images strongly there, and the other methods' differences from r²SCAN are less sure.", "The pure crystal's own force constants and scattering rates were calculated once beforehand, in 93 core-hours, which the runs below leave out."]}, "run_times": ["r²SCAN relaxation in VASP, 2 runs (64 to 216 atoms): 366 to 1,372 s each on 32 vCPUs (Intel Xeon).", "r²SCAN relaxation in VASP (64 atoms): 104 s on 16 vCPUs (AMD EPYC).", "r²SCAN force constants in VASP (64 atoms): 737 s on 16 vCPUs (Intel Xeon).", "the change in the force constants, and the supercell's stability, 4 runs: 1 to 2 s each on 4 vCPUs (AMD EPYC).", "r²SCAN force constants in VASP, 2 runs (216 atoms): 1,910 to 3,119 s each on 32 vCPUs (Intel Xeon).", "the T-matrix, and the Boltzmann equation in phono3py, 3 runs: 306 to 541 s each on 16 vCPUs (AMD EPYC, Intel Xeon).", "the scattering's phase shifts, for any resonances, 3 runs: 60 to 76 s each on 16 vCPUs (AMD EPYC, Intel Xeon).", "HSE06 relaxation in VASP (64 atoms): 449 s on 16 vCPUs (AMD EPYC).", "HSE06 single point, with the orbitals' phases, in VASP (64 atoms): 248 s on 16 vCPUs (Intel Xeon).", "HSE06 force constants in VASP (64 atoms): 1,380 s on 16 vCPUs (Intel Xeon).", "PBEsol relaxation in VASP (64 atoms): 157 s on 16 vCPUs (AMD EPYC).", "PBEsol force constants in VASP (64 atoms): 211 s on 16 vCPUs (Intel Xeon)."]}